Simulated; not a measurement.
{"formula": "K2U2VSe6", "space_group": "C2/m", "property": "magnetic ground state among collinear orders", "method": {"name": "r²SCAN+rVV10", "program": "dft", "known_error": "On compounds of Ce, Yb and the actinides in our tests, it told rightly whether a magnet has a net moment or is an antiferromagnet in 29 of 41, and gave moments to 30 of 43 that have no magnetic order. Its competing phases and elements may have used any of our builds. Put on one zero, their energies agreed within 0.13 meV per atom in nine of ten, but about one magnetic run in fifty ended in another state."}, "notes": ["The moments are spins alone, and a site's is that within a sphere whose radius is about 0.4 of its atom's shortest bond.", "A label such as Se1 counts that element's sites, in the structure's order.", "The values with spin–orbit coupling rest on a further run, with no atom moved and the spins started along c. All the others leave it out. A small change in an actinide's spin doesn't show that the coupling matters little.", "A partly filled 5f shell has several states in r²SCAN, and a calculation can end in one that is up to 0.1 eV per atom above the lowest, with another gap and another ranking of the magnetic orders.", "The moments on uranium are the spins alone, without the orbital moment, which opposes the spin and is usually as large or larger. The real moments on uranium, and their order, may be quite different, or they may vanish.", "r²SCAN puts the filled 5f levels of uranium too high and the empty ones too low, so the real gap may be much wider than r²SCAN's.", "With spin–orbit coupling a gap in r²SCAN+rVV10 is usually too narrow, so it needn't be nearer the real one than the gap without."], "caution": "Some of these results are doubtful; see the notes after them.", "values": {"magnetic_order": "ferromagnetic", "kind_of_order_is_decided_in_this_method": false, "net_moment_μB_per_formula_unit": 7.0, "magnetisation_T": 0.25, "site_moments_μB": {"U": 2.13, "V": 2.36, "Se1": -0.08, "Se2": -0.08}, "with_spin_orbit": {"sizes_of_spin_moments_μB": {"U": 1.97, "V": 2.38}, "net_spin_moment_μB_per_formula_unit": 6.78}, "without_it_on_the_same_k_points": {"sizes_of_spin_moments_μB": {"U": 2.13, "V": 2.37}, "net_spin_moment_μB_per_formula_unit": 7.0}, "list_of_orders": [{"order": "parallel spins", "energy_meV_per_magnetic_atom": 0}, {"order": "spins opposed in none of the U–V pairs at 4.00 Å, none of the U–U pairs at 4.02 Å and half at 8.05 Å", "energy_meV_per_magnetic_atom": 0.0}, {"order": "spins opposed in none of the U–V pairs at 4.00 Å, none of the U–U pairs at 4.02 Å and all at 8.05 Å", "energy_meV_per_magnetic_atom": 0.1}, {"order": "spins opposed in all of the U–V pairs at 4.00 Å, none of the U–U pairs at 4.02 Å and all at 8.05 Å", "energy_meV_per_magnetic_atom": 76}, {"order": "U opposed to V (spins opposed in all of the U–V pairs at 4.00 Å, none of the U–U pairs at 4.02 Å and none at 8.05 Å)", "energy_meV_per_magnetic_atom": 80}]}, "structure": {"cell": {"a": 6.984, "b": 12.019, "c": 8.077, "beta": 107.05}, "sites": [["K", "4g", 0, 0.1699, 0], ["U", "4h", 0, 0.3324, 0.5], ["V", "2c", 0, 0, 0.5], ["Se", "4i", 0.2493, 0, 0.2997], ["Se", "8j", 0.2297, 0.1581, 0.701]], "relaxed_in": "r²SCAN+rVV10", "starting_structure": "a calculated one from the Alexandria database"}, "ground_state": {"method": "r²SCAN+rVV10", "program": "dft", "energy_above_hull_meV_per_atom": 36}, "notes_on_the_results": {"notes": ["By their coarse meshes of k-points, the list's energies can be several meV off.", "The magnetic order is undecided, since the lowest states are too close to rank with confidence. One of them has opposed spins and no net moment, and the values are for another.", "This is the lowest state found from 13 collinear starts. The list's distances and energies, per U or V atom, are from rougher runs with fewer k-points, on the structure relaxed from parallel spins. With the full k-points, and relaxed only where that promised a gain, the best other state of short period (spins opposed in none of the U–V pairs at 4.00 Å, none of U–U at 4.02 Å and all at 8.05 Å) lies 0.1 meV per U or V atom higher. An order that turns over less often, as with two layers up and two down, or unevenly, as with one spin in four, lies closer to parallel spins, at 0.0 meV per U or V atom with the full k-points, but isn't counted as the best other state. The list leaves out further states, from +54 up."]}}